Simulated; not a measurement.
{"formula": "EuGeN2", "space_group": "I-42d", "property": "effective masses", "method": {"name": "r²SCAN without spin–orbit coupling or phonons, as the bare bands' conductivity masses, averaged over each edge's carriers at 300 K", "program": "The DFT code and BoltzTraP2 26.3.1", "known_error": "We have no test on magnets or on bands as narrow as its holes', whose masses depend strongly on the functional, and whose real carriers often hop as small polarons."}, "notes": ["A carrier's mass is the harmonic mean over directions.", "The distance to the next band is the least at one k-point, among the states within 0.1 eV of the edge.", "A density-of-states mass is that of one band with both spins which would hold as many carriers.", "Spin–orbit coupling on its heavy atoms can change the masses markedly.", "The moments are held in their order, which a real crystal may have lost at 300 K. Another order, even of nearly the same energy, can halve or double a heavy mass.", "r²SCAN puts europium's filled 4f states too high, so the holes here may be theirs where a real crystal's aren't.", "Coordinates of k are in the reciprocal axes of the conventional cell.", "The remaining notes are on the crystal's structure and ground state.", "r²SCAN can make the volume of a compound of divalent Eu 5% too small.", "r²SCAN puts europium's filled 4f states too high, so the real gap may be much wider than r²SCAN's.", "r²SCAN can choose the wrong magnetic order, or give one to a crystal that really has none."], "caution": "Some of these results are doubtful; see the notes after them.", "values": {"electron_mass_mₑ": 0.32, "electron_masses_by_direction_mₑ": {"in the ab plane": 0.33, "along c": 0.31}, "electron_density_of_states_mass_mₑ": 0.2, "effective_density_of_conduction_states_at_300_K_per_cm3": 2.2e+18, "conduction_bottom_at": "Γ", "distance_to_the_next_conduction_band_of_its_spin_eV": 0.23, "distance_to_the_conduction_bottom_of_the_other_spin_eV": 0.36, "hole_mass_mₑ": 23, "hole_masses_by_direction_mₑ": {"in the ab plane": 22, "along c": 25}, "hole_density_of_states_mass_mₑ": 11, "effective_density_of_valence_states_at_300_K_per_cm3": 9.6e+20, "valence_top_at": "zone-boundary point k = (0, 0, 1)", "distance_to_the_next_valence_band_of_its_spin_eV": 0.0, "distance_to_the_valence_top_of_the_other_spin_eV": 2.58}, "structure": {"cell": {"a": 5.612, "c": 7.135}, "sites": [["Eu", "4a", 0, 0, 0], ["Ge", "4b", 0, 0, 0.5], ["N", "8d", 0.3457, 0.25, 0.125]], "relaxed_in": "r²SCAN", "starting_structure": "a calculated one from the Open Quantum Materials Database"}, "ground_state": {"method": "r²SCAN", "program": "dft", "energy_above_hull_meV_per_atom": 42, "magnetic_order": "ferromagnetic"}, "notes_on_the_results": {"notes": ["Two bands of one spin meet at the valence top, to within 5 meV.", "The gap of these bands, 0.57 eV, is well under HSE06's, 2.26, so their edges may be other states than the real ones, or have other shapes."]}, "run_times": {"this_property": ["r²SCAN single point with band energies, 3 runs (8 atoms, 8×8×8 k-mesh, spin-polarised): from 35 s (bands at 29 k-points) to 59 s (bands at 63 k-points) on 4 vCPUs (Intel Xeon), summing to 2.2 min.", "r²SCAN single point with band energies, 3 runs (8 atoms, 8×8×8 k-mesh, spin-polarised): from 26 s (bands at 157 k-points) to 41 s (bands at 320 k-points) on 16 vCPUs (Intel Xeon), summing to 93 s.", "BoltzTraP2, band interpolation and Boltzmann transport (8 atoms, 17 bands, 268 irreducible k-points): 46 s on 4 vCPUs (Intel Xeon).", "Together these used 37 vCPU-minutes."]}}